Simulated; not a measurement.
{"property": "migration barrier, by several methods", "host": "Si3N4", "host_structure": "β-phase", "defect": "interstitial H", "charge": 1, "unpaired_electrons": 0, "definition": "The highest point of the lowest path that was found on which the guest can travel without end in at least one direction, counted from the defect's lowest form (a form is a relaxed local minimum), at a fixed charge and spin. As for diffusion in equilibrium, the path needn't pass through that form, though a guest that starts there has to get out of it first. The guest may take a host atom's site while that atom stays beside it (within 3.3 Å for the lowest form, unless the path has a lower one, and about 4.3 Å on the way, or 0.3 Å more in the larger cell). It leaves out the energy to form the defect, and any trapping at others. That path is r²SCAN's, for travel along [0 0 1]. A rough first look in r²SCAN tried the charges +1 and −1. This one was taken as the lowest of those over part of the gap. It needn't be the stable one at a given Fermi level.", "in_every_method": "The structures are r²SCAN's, in fixed supercells on the host's r²SCAN lattice, and the other methods' values are at those. A method shares the doubts of those that it builds on. There is no zero-point, thermal or spin–orbit term, and the two functionals have no added dispersion term. The values are for supercells with no spin polarisation, and a state with opposite moments on two parts of the defect can be lower. A charged cell has a uniform background, and no correction, which would nearly cancel in a barrier.", "check_against_measurements": "Only the two functionals were set against measurements of anything like this defect. The search can miss a lower form or path, which no later method would mend, and a measured barrier can include trapping or be along a harder direction.", "methods": [{"method": "r²SCAN", "program": "dft", "how": "Plane-wave PAW DFT, on the host's r²SCAN lattice, with the supercell fixed and all atoms free. Forms were relaxed from many starts and joined by climbing-image elastic bands, in r²SCAN at 420 eV, in 126 sites with one mean-value k-point. The search then went on from its low forms and hops in 280 sites with the Γ point. In all it took 93 relaxations and 71 bands in r²SCAN. r²SCAN's barrier is from single points on the deciding structures, at 520 eV with one mean-value k-point. Those runs were made earlier, and aren't among the times below.", "known_error": "It missed 10 loosely measured barriers of interstitials, most in nitrides, by 0.43 eV on average (at worst 1.15 too low).", "barrier_eV": 1.22}, {"method": "HSE06", "program": "dft", "how": "r²SCAN's value, plus the change from r²SCAN to HSE06 in self-consistent single points, in 126 sites at 520 eV with one mean-value k-point.", "known_error": "With its own structures it did about as well as r²SCAN on those.", "barrier_eV": 1.24}, {"method": "RPA+ on r²SCAN's orbitals", "program": "dft", "how": "r²SCAN's value, plus the change from r²SCAN to exact exchange with random-phase correlation and a local short-range correction, evaluated once on r²SCAN's orbitals. That is for the whole cell of 126 sites at 500 eV, without the cores' correlation, at the one k-point (½, ½, 0).", "known_error": "It wasn't checked on this sort of defect, and was no nearer than r²SCAN to other guests' measured barriers. Another k-point moved its change by up to 0.24 eV in a test with a small gap, and by 0.03 or less in four others.", "barrier_eV": 1.25, "each_run_with_its_scf": ["26.6 minutes on 32 vCPUs, with 24 GiB", "23.7 minutes on 32 vCPUs, with 24 GiB"]}, {"method": "RPA+ on HSE06's orbitals", "program": "dft", "how": "HSE06's value, plus the change from HSE06 to exact exchange with random-phase correlation and a local short-range correction, evaluated once on HSE06's orbitals. That is for the whole cell of 126 sites at 500 eV, without the cores' correlation, at the one k-point (½, ½, 0).", "known_error": "It wasn't checked on this sort of defect, and was no nearer than r²SCAN to other guests' measured barriers. Other k-points moved its change by up to 0.05 eV in five hops in Si and Ge.", "barrier_eV": 1.26, "each_run_with_its_scf": ["19.3 minutes on 32 vCPUs, with 31 GiB", "30.2 minutes on 32 vCPUs, with 31 GiB"]}, {"method": "CCSD(T) embedded in RPA+", "program": "dft", "how": "The value in RPA+ on HSE06's orbitals, plus the change when coupled cluster with singles, doubles and perturbative triples replaces it for 56 electrons on and around 1 H, 7 N and 8 Si, in the same cell and at the same k-point. It keeps about 8 to 11 virtual natural orbitals for each occupied one, with an MP2 correction for more. The rest of the crystal stays in RPA+.", "known_error": "It wasn't checked on this sort of defect, and was no nearer than r²SCAN to other guests' measured barriers. A larger region or more virtual orbitals moved it by up to 0.03 eV in five simple closed-shell hops.", "barrier_eV": 1.27, "each_run_with_its_scf_and_rpa": ["67.1 minutes on 32 vCPUs, with 39 GiB", "65.3 minutes on 32 vCPUs, with 39 GiB"]}], "warnings_in_those_runs": {"correlation_precision": "With these settings, the correlated method runs partly below double precision."}, "structures": {"about": "r²SCAN's places in the smaller cell, in Å, of the atoms near the change, at the minimum and then at the saddle, where like atoms are paired by nearness. The saddle needn't lie beside the minimum, so the arrows needn't show a single hop, and an atom's periodic image may be nearer to the guest than the place that is shown. A star marks CCSD(T)'s region.", "unit_cell_ang": [[7.605, 0.0, 0.0], [-3.803, 6.587, 0.0], [0.0, 0.0, 2.906]], "supercell_ang": [[0.0, 0.0, 8.717], [0.0, 13.173, 0.0], [-11.408, -6.587, 0.0]], "atoms": ["H* 0.00 0.00 0.00 → 1.90 -1.10 -0.47", "N* 0.00 0.00 -1.07 → -0.02 0.03 -1.22", "N* 2.43 0.23 0.25 → 2.35 0.04 0.14", "N* 1.38 -2.43 -1.20 → 1.46 -2.23 -1.09", "N* 0.00 0.00 1.65 → -0.02 -0.02 1.69", "Si* 1.68 0.73 -1.21 → 1.56 0.74 -1.29", "Si* 2.22 -2.88 0.26 → 2.25 -2.93 0.35", "Si* -0.21 -1.82 -1.21 → -0.26 -1.68 -1.17", "Si* -1.47 1.09 -1.21 → -1.41 1.06 -1.21", "Si* 4.03 -0.49 0.26 → 4.06 -0.52 0.23", "N* 3.80 -2.20 0.25 → 3.82 -2.22 0.28", "N* -1.02 -2.22 0.25 → -1.02 -2.23 0.27", "N* -1.42 1.99 0.25 → -1.41 1.99 0.25", "Si* -1.41 1.05 1.72 → -1.40 1.04 1.70", "Si* -0.21 -1.75 1.72 → -0.22 -1.74 1.73", "Si* 1.62 0.70 1.72 → 1.56 0.63 1.67", "N 1.38 -2.42 1.70 → 1.38 -2.43 1.75", "N 2.43 0.22 -2.66 → 2.42 0.23 -2.69", "Si 2.22 -2.88 -2.66 → 2.24 -2.83 -2.62", "N -2.80 0.02 -1.20 → -2.79 0.01 -1.20", "N 1.41 2.41 -1.20 → 1.43 2.43 -1.22", "N 3.81 -2.20 -2.65 → 3.82 -2.17 -2.64", "Si 4.03 -0.49 -2.66 → 4.02 -0.46 -2.68", "N 4.82 0.02 -1.20 → 4.82 0.04 -1.22", "N -2.79 0.02 1.70 → -2.79 0.02 1.71", "N 1.41 2.41 1.70 → 1.45 2.36 1.66"]}, "run_times": ["r²SCAN single point, in the DFT code, 2 runs (127 atoms): 11 s each on 16 vCPUs (AMD EPYC).", "HSE06 single point, in the DFT code, 2 runs (127 atoms): 52 to 54 s each on 16 vCPUs (AMD EPYC).", "RPA+ single point on r²SCAN's orbitals, in the DFT code, 2 runs (127 atoms): 1,423 to 1,601 s each on 32 vCPUs (AMD EPYC).", "RPA+ single point on HSE06's orbitals, in the DFT code, 2 runs (127 atoms): 1,160 to 1,816 s each on 32 vCPUs (AMD EPYC).", "CCSD(T) within RPA+ single point on HSE06's orbitals, in the DFT code, 2 runs (127 atoms): 3,919 to 4,026 s each on 32 vCPUs (AMD EPYC)."]}